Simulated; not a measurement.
{"formula": "MgPt2In2", "space_group": "Pmmn", "property": "Bader charges", "method": {"name": "r²SCAN, with Bader's analysis of the density", "program": "our DFT code", "known_error": "In our tests on over 100 crystals, our DFT code's and VASP's mean charges of an element differed by 0.01 e in the median, and by about 0.3 e at most, in perchlorates, where our DFT code's match a calculation with all the electrons."}, "notes": ["Sites are numbered by element in the order of the structure's list, and are given only where an element's atoms differ by 0.05 e or more.", "A Bader charge is not an oxidation state: in a salt it's usually smaller, and in an alloy it also counts how the atoms share the space.", "Our own script averages the atoms' charges, and gives any maximum of the density on a bond between two like atoms of a non-metal or metalloid to those atoms.", "Electrons between the atoms, as in an electride, count as an atom's unless the density has a maximum there.", "The values leave out spin–orbit coupling."], "values": {"mean_charges_e": {"Mg": 1.62, "Pt": -1.46, "In": 0.65}, "charges_of_unlike_sites_e": {"Pt1": -1.34, "Pt2": -1.58}, "mean_basin_volumes_Å3": {"Mg": 5.9, "Pt": 26.5, "In": 19.3}}, "structure": {"origin_choice": 2, "cell": {"a": 4.474, "b": 4.478, "c": 9.728}, "sites": [["Mg", "2a", 0.25, 0.25, 0.1705], ["Pt", "2b", 0.25, 0.75, 0.001], ["Pt", "2b", 0.25, 0.75, 0.3343], ["In", "2a", 0.25, 0.25, 0.4971], ["In", "2a", 0.25, 0.25, 0.8279]], "relaxed_in": "r²SCAN", "starting_structure": "a calculated one from the Alexandria database"}, "ground_state": {"method": "r²SCAN", "program": "our DFT code", "energy_above_hull_meV_per_atom": 47, "magnetic_order": "none"}, "run_times": {"this_property": ["Our DFT code, r²SCAN single point with Bader charges (10 atoms, 486 k-points): 42 s on 4 vCPUs (AMD EPYC)."]}}